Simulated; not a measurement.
{"formula": "ScZrRuAg", "space_group": "P4mm", "property": "Mössbauer parameters", "of": {"nucleus": "99Ru"}, "method": {"name": "r²SCAN", "program": "dft", "known_error": "In our tests its isomer shifts missed 11 measured ones by 0.06 mm/s on average, of a range of 1.9."}, "notes": ["The parameters are for atoms at rest. Velocities are for the γ ray of 89.4 keV. The coupling is eQVzz, for the excited level's tabulated quadrupole moment Q of +231 mb (Stone, IAEA, INDC(NDS)-0833, 2021).", "The isomer shift is against Ru metal, from the density at the nucleus by a straight line that is fitted to the measured shifts of 11 sites. Four of those are complex ions, which we calculated in salts of our own choice. We haven't compared this nucleus's calculated couplings with measured ones."], "structure": {"cell": {"a": 3.235, "c": 7.083}, "sites": [["Sc", "1a", 0, 0, 0], ["Zr", "1a", 0, 0, 0.4519], ["Ru", "1b", 0.5, 0.5, 0.2319], ["Ag", "1b", 0.5, 0.5, 0.7355]], "relaxed_in": "r²SCAN", "starting_structure": "a calculated one from the Alexandria database"}, "values": {"sites": {"Ru": {"isomer_shift_mm_per_s": 0.02, "quadrupole_coupling_mm_per_s": 0.16, "Vzz_1e21_V_per_m2": 2.05, "asymmetry": 0, "Vzz_axis": "along c"}}}, "ground_state": {"method": "r²SCAN", "program": "dft", "energy_above_hull_meV_per_atom": 68, "magnetic_order": "none"}, "notes_on_the_results": {"notes": ["By Löwdin's projections, Ru's d orbitals hold 7.48 electrons, and dxy + dx²−y² − (dxz + dyz)/2 − dz² is −0.09, with z along the axis of Vzz. These counts move charge from anions to cations, so they compare only between sites with like neighbours, and to about 0.03 electron. A positive imbalance makes Vzz more positive, but uneven p orbitals, which aren't counted, often outweigh it."]}, "run_times": {"this_property": ["r²SCAN single point with electric field gradients (4 atoms, 12,716 k-points): 21 s on 16 vCPUs (AMD EPYC).", "r²SCAN single point with electric field gradients (4 atoms, 5,184 k-points): 30 s on 4 vCPUs (AMD EPYC).", "r²SCAN single point (4 atoms, 2,890 k-points): 29 s on 4 vCPUs (AMD EPYC).", "Together these used 9.5 vCPU-minutes."]}}